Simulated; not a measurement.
{"formula": "Pd2ZrO6", "space_group": "P-31m", "property": "dielectric response", "method": {"name": "r²SCAN perturbation theory, at 0 K", "program": "dft"}, "notes": ["The indices and the reflectance, at normal incidence, hold well below the gap and above the vibrations, and the polarisability is by Clausius and Mossotti's relation. A single permittivity is a mean over directions, and the single index and the reflectance follow from the mean electronic permittivity. The principal indices are listed lowest first, and the birefringence is their spread.", "Tensors have x along a and y in the plane of a and b, and a Born tensor is that of the atom at its site's listed position, with a row for each direction of the field.", "The listed frequencies are harmonic, at Γ and transverse, with each degenerate set given once. Stability away from Γ wasn't calculated.", "The remaining notes are on the crystal's structure and ground state.", "In our tests on compounds of Rh, Ir, Pd, Pt or Au with oxygen or a halogen, the gap in r²SCAN was typically 30 to 50% narrower than HSE06's, which may itself be too wide."], "caution": "Some of these results are doubtful; see the notes after them.", "values": {"static_permittivity": 22.9, "electronic_permittivity": 8.74, "ionic_permittivity": 14.2, "refractive_index": 2.96, "principal_refractive_indices": [2.749, 3.054, 3.054], "birefringence": 0.305, "reflectance_below_the_gap": 0.244, "electronic_polarisability_Å3_per_formula_unit": 17.5, "static_permittivity_tensor": [[22.1, 0, 0], [0, 22.1, 0], [0, 0, 24.6]], "electronic_permittivity_tensor": [[9.33, 0, 0], [0, 9.33, 0], [0, 0, 7.56]], "born_charges_e": [{"site": "Pd", "mean": 3.52, "tensor": [[4.19, 0, 0], [0, 4.19, 0], [0, 0, 2.16]]}, {"site": "Zr", "mean": 7.31, "tensor": [[6.79, 0, 0], [0, 6.79, 0], [0, 0, 8.34]]}, {"site": "O", "mean": -2.39, "tensor": [[-2.46, 0, 1.68], [0, -2.6, 0], [1.79, 0, -2.11]]}], "infrared_active_frequencies_cm-1": [197, 200, 267, 308, 517, 542, 603], "permittivity_that_each_adds": [2.75, 4.75, 1.63, 0.0, 3.59, 1.29, 0.19], "other_optical_frequencies_cm-1": [205, 293, 333, 403, 495, 539, 547, 581, 728], "highest_polar_longitudinal_frequency_cm-1": 695}, "structure": {"cell": {"a": 5.092, "c": 4.53}, "sites": [["Pd", "2c", "1/3", "2/3", 0], ["Zr", "1b", 0, 0, 0.5], ["O", "6k", 0.3426, 0, 0.2369]], "relaxed_in": "r²SCAN", "starting_structure": "a calculated one from the Alexandria database"}, "ground_state": {"method": "r²SCAN", "program": "dft", "energy_above_hull_meV_per_atom": 53, "magnetic_order": "none"}, "notes_on_the_results": {"notes": ["The k-mesh may be coarse for the vibrations. It wasn't refined further, since a small error in their forces would change the static permittivity by under 4%.", "Of the 14.2 that the ions add to the mean permittivity, 4.75 comes from the vibration at 200 cm⁻¹ (kinetic energy 75% Zr, 13% Pd and 11% O), 3.59 from that at 517 cm⁻¹ (74% O and 26% Pd) and 2.75 from that at 197 cm⁻¹ (69% Zr and 23% O). The polar vibrations' mean frequency, weighted by what each adds and taken over inverse squares, is 248 cm⁻¹.", "The lowest optical vibration's kinetic energy is 69% Zr and 23% O, and the highest one's 100% O.", "The structure's symmetry forbids piezoelectricity."], "on_the_method": {"known_error": "In our tests against measurements, in r²SCAN, electronic permittivities over 5, in transition metals' compounds, were typically 16% too high (12 crystals), and static ones from 20 to 40 were 16% off (20, mostly measured at room temperature)."}}, "run_times": {"this_property": ["r²SCAN DFPT Γ-point phonons, permittivity and Born charges with their ground state (9 atoms, 150 k-points, further k-points of its own for the field's response): 20 s on 16 vCPUs (AMD EPYC)."]}}